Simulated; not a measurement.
{"material": "Fd-3m LiZn(100) on P4₂/nmc Nb₄O₅(101)", "family": "joints between two conductors", "design": {"substrate": "Nb4O5", "film": "LiZn", "fit": 1}, "method": "One abrupt interface between two stoichiometric slabs in vacuum, at 0 K, with the film strained to the substrate. Indices are on the axes of each space group's standard setting. Each crystal was relaxed beforehand in r²SCAN+rVV10 in VASP. The learned potential PET-MAD ranked its faces and endings, and with D3 chose the arrangement, and but for magnetic metals and some other magnets set the film's thinning and inner displacements and each slab's far face, which DFT holds as they are. r²SCAN+rVV10 in our DFT code (PAW, 480 eV, dipole correction) relaxed up to 6 Å on each side of the interface, and the same atoms of each slab alone, for up to three pairs of endings. The values are those of the pair with the highest work of separation less the cost of its two cuts, which is the potential's less what the bare slabs gain in DFT.", "check_against_measurements": {"summary": "The works were compared with published values for 30 pairs. The 6 pairs of solid elements, whose values rest on estimated surface energies, were 0.27 J/m² off (root mean square), but the 24 of a metal on a carbide, nitride or boride, mostly measured as liquid drops and then raised by 28% (the median by which the solid metals' calculated surface energies exceed their liquids' measured surface tensions), were 1.3 J/m² too high on average, and their differences hardly beat predicting none (1.15 against 1.26 J/m²). The work functions of 41 faces, nearly all of elements, were 0.31 eV off, and 0.11 eV too low on average. Works between other compounds, and the distance, are unchecked. About a fifth of the library was added after this comparison: most of its magnets, ordered alloys and semimetals, every crystal of over 24 atoms, and those with Pr, Nd or a noble gas.", "properties": {"work of separation": {"bar": "missed, with an error in a change of 1.18 J/m², against a bar of 0.45 and 1.44 for predicting no change", "least_change_taken_as_resolved": "1.45 J/m²"}, "contact potential": {"bar": "missed, with an error in a change of 0.41 eV, against a bar of 0.30 and 0.82 for predicting no change", "least_change_taken_as_resolved": "0.45 eV"}}}, "warnings": ["Nothing tests how far the two crystals would react in time, or whether this interface could be grown. Other faces, endings or oxygen contents can give very different values."], "caution": "Some of these results are doubtful; see the notes after them.", "substrate": {"formula": "Nb4O5", "space_group": "P4_2/nmc", "lattice_lengths_A": [6.645, 6.645, 4.8], "face": "(101)", "cells_in_the_ending": 1, "outer_planes_before_relaxing": "O, Nb at 0.4 Å, Nb₂ at 0.8 Å, O₄ at 1.1 Å (the cut goes through a plane of O₂, and leaves it partly filled, with O)", "on_the_relaxed_bare_face": "each element's outermost atom lies at a depth of 0.0 Å for O and 1.1 Å for Nb", "bare_work_function_eV": 4.07}, "film": {"formula": "LiZn", "space_group": "Fd-3m", "lattice_lengths_A": [6.076, 6.076, 6.076], "face": "(100)", "cells_in_the_ending": 1, "outer_planes_before_relaxing": "LiZn, LiZn at 1.5 Å", "on_the_relaxed_bare_face": "each element's outermost atom lies at a depth of 0.0 Å for Li and 0.5 Å for Zn", "note": "The lattice lengths are the unstrained crystal's, and the bare levels the strained film's.", "bare_work_function_eV": 3.22}, "fit": "6 cells of LiZn(100) on 2 of Nb₄O₅(101), with [011] along [10-1], in 108.9 Å² and 204 atoms; the film is strained by +3.1% and −4.6% in the plane and +2.0% along its normal", "values": {"work_of_separation_J_per_m2": 1.8, "shortest_distance_across_A": 1.84, "contact_potential_eV": -0.85}, "standard_errors": {}, "definitions": {"work_of_separation_J_per_m2": "The energy to part the interface into two relaxed slabs, with the film still strained.", "shortest_distance_across_A": "The shortest distance between an atom of the substrate and one of the film.", "contact_potential_eV": "The film's work function less the substrate's, on the bare faces that join."}, "search": ["the learned potential PET-MAD, with D3's dispersion, relaxed 32 placings of 2 pairs of endings, and has a work of separation of 2.08 J/m² for this one", "Nb₄O₅ ends, before relaxing and in one cell of its face, in O, Nb at 0.4 Å, Nb₂ at 0.8 Å, O₄ at 1.1 Å (the cut goes through a plane of O₂, and leaves it partly filled, with O)", "LiZn ends, before relaxing and in one cell of its face, in LiZn, LiZn at 1.5 Å"], "other_endings": ["in the same DFT with Nb₄O₅ ending in Nb, O₄ at 0.8 Å, Nb₂ at 1.1 Å, Nb at 1.6 Å (the cut goes through a plane of Nb₂, and leaves it partly filled, with Nb), which ranks 0.22 J/m² behind: contact potential −0.08 eV and work of separation 1.79 J/m², with a bare work function of 3.30 eV for Nb₄O₅ and Li–O nearest across (its joined cell's furthest atom, of Li, moved 1.79 Å; less sure, for a rearranged joined cell and a rearranged bare slab)"], "bonding": "shortest distance across 1.84 Å (Li–O, the film's atom first); contacts within 1.17 times their covalent radii and 0.7 Å of both atoms' shortest: Li–O 10.1 per nm² at 1.84–2.07 Å, Zn–O 0.9 per nm² at 2.11 Å, Zn–Nb 9.2 per nm² at 2.53–3.13 Å, Li–Nb 0.9 per nm² at 3.17 Å", "structure": {"cell_A": [[0.0, 8.197, 0.0], [-13.29, 0.0, 0.0], [0.0, 0.0, 38.4]], "symbols": "O Nb Nb Nb O O O O Nb Nb O O O O Nb Nb Nb O O Nb Nb Nb O O O O Nb Nb O O O O Nb Nb Nb O O Nb Nb Nb O O O O Nb Nb O O O O Nb Nb Nb O O Nb Nb Nb O O O O Nb Nb O O O O Nb Nb Nb O O Nb Nb Nb O O O O Nb Nb O O O O Nb Nb Nb O O Nb Nb Nb O O O O Nb Nb O O O O Nb Nb Nb O Li Zn Li Zn Li Zn Li Zn Li Zn Li Zn Li Zn Li Zn Li Zn Li Zn Li Zn Li Zn Li Zn Li Zn Li Zn Li Zn Li Zn Li Zn Li Zn Li Zn Li Zn Li Zn Li Zn Li Zn Li Zn Li Zn Li Zn Li Zn Li Zn Li Zn Li Zn Li Zn Li Zn Li Zn Li Zn Li Zn Li Zn Li Zn Li Zn Li Zn Li Zn Li Zn Li Zn Li Zn Li Zn Li Zn Li Zn Li Zn", "substrate_atoms": 108, "positions_from_the_learned_potential_A": [[-6.64, 6.95, 7.2], [-6.64, 0.78, 7.78], [-4.74, 6.46, 8.1], [-1.89, 6.46, 8.1], [-1.43, 4.54, 8.18], [-1.86, 0.4, 8.18], [-4.78, 0.4, 8.19], [-5.21, 4.54, 8.19], [-6.64, 3.36, 9.14], [-3.32, 4.12, 9.09], [-1.92, 2.77, 9.92], [-1.44, 6.83, 9.99], [-5.21, 6.83, 9.98], [-4.72, 2.76, 9.92], [-5.25, 0.78, 10.23], [-1.39, 0.78, 10.23], [-3.32, 6.16, 10.74], [-6.64, 4.17, 11.02], [-3.32, 0.19, 11.02], [-6.64, 6.43, 11.47], [-4.67, 3.64, 11.89], [-1.98, 3.64, 11.89], [-1.41, 1.68, 12.18], [-1.89, 5.76, 12.18], [-4.75, 5.76, 12.19], [-5.23, 1.68, 12.18], [-6.64, 0.39, 13.02], [-3.32, 1.13, 13.02], [-1.91, 8.06, 13.87], [-1.43, 3.97, 13.87], [-5.22, 3.96, 13.86], [-4.73, 8.04, 13.85], [-5.27, 6.08, 14.17], [-1.37, 6.09, 14.18], [-3.32, 3.33, 14.61], [-6.65, 1.35, 15.01], [-3.33, 5.49, 15.0], [-6.66, 3.55, 15.32], [-4.7, 0.77, 15.78], [-1.95, 0.78, 15.83], [-1.41, 6.99, 16.14], [-1.92, 2.93, 16.13], [-4.77, 2.91, 16.05], [-5.23, 6.97, 16.13], [-6.68, 5.65, 16.91], [-3.34, 6.51, 17.03], [-1.87, 5.22, 17.85], [-1.44, 1.21, 17.9], [-5.18, 1.15, 17.77], [-4.85, 5.23, 17.9], [-5.21, 3.27, 17.99], [-1.34, 3.31, 18.13], [-3.32, 0.69, 18.29], [-3.45, 2.72, 19.18], [-13.28, 6.95, 7.2], [-13.29, 0.78, 7.78], [-11.39, 6.46, 8.1], [-8.54, 6.46, 8.1], [-8.08, 4.54, 8.18], [-8.5, 0.4, 8.18], [-11.43, 0.4, 8.19], [-11.85, 4.54, 8.19], [-13.29, 3.36, 9.14], [-9.96, 4.12, 9.09], [-8.57, 2.77, 9.92], [-8.08, 6.83, 9.99], [-11.85, 6.83, 9.98], [-11.37, 2.76, 9.92], [-11.89, 0.78, 10.23], [-8.03, 0.78, 10.23], [-9.96, 6.16, 10.74], [-13.29, 4.17, 11.02], [-9.97, 0.19, 11.02], [-13.29, 6.43, 11.47], [-11.31, 3.64, 11.89], [-8.62, 3.64, 11.89], [-8.06, 1.68, 12.18], [-8.53, 5.76, 12.18], [-11.4, 5.76, 12.19], [-11.88, 1.68, 12.18], [0.0, 0.39, 13.02], [-9.97, 1.13, 13.02], [-8.55, 8.05, 13.86], [-8.06, 3.96, 13.85], [-11.9, 3.96, 13.85], [-11.39, 8.05, 13.85], [-11.94, 6.08, 14.16], [-8.0, 6.09, 14.15], [-9.97, 3.33, 14.59], [-0.02, 1.36, 15.01], [-9.97, 5.49, 14.94], [-0.03, 3.54, 15.34], [-11.35, 0.77, 15.78], [-8.6, 0.78, 15.8], [-8.06, 6.98, 16.11], [-8.55, 2.89, 16.05], [-11.42, 2.88, 16.0], [-11.88, 6.97, 16.09], [-13.27, 5.66, 16.95], [-9.96, 6.5, 16.92], [-8.52, 5.12, 17.82], [-8.09, 1.13, 17.83], [-11.91, 1.14, 17.81], [-11.32, 5.1, 17.68], [-11.98, 3.2, 17.96], [-7.89, 3.2, 18.01], [-10.01, 0.65, 18.33], [-9.97, 2.76, 18.78], [-10.44, 4.2, 31.2], [-8.24, 2.15, 30.73], [-8.22, 4.2, 29.28], [-10.45, 2.16, 29.43], [-8.23, 2.15, 27.77], [-10.44, 4.2, 27.85], [-10.44, 2.15, 26.29], [-8.23, 4.2, 26.29], [-10.34, 4.19, 24.57], [-8.25, 2.19, 24.75], [-8.4, 3.61, 22.54], [-10.52, 1.93, 23.08], [-8.21, 1.04, 20.84], [-10.56, 5.21, 21.37], [-10.43, 2.67, 20.56], [-6.56, 2.9, 20.4], [-6.01, 4.2, 31.2], [-3.81, 2.15, 30.73], [-3.8, 4.2, 29.28], [-6.02, 2.16, 29.43], [-3.8, 2.15, 27.77], [-6.01, 4.2, 27.85], [-6.01, 2.15, 26.29], [-3.8, 4.2, 26.29], [-6.1, 4.12, 24.63], [-3.79, 2.11, 24.85], [-3.65, 3.9, 23.24], [-6.09, 2.03, 22.86], [-3.75, 1.89, 20.91], [-5.8, 4.49, 21.99], [-6.59, 0.5, 18.72], [-3.71, 4.38, 20.44], [-1.58, 4.2, 31.2], [-12.67, 2.15, 30.73], [-12.65, 4.2, 29.28], [-1.59, 2.16, 29.43], [-12.66, 2.15, 27.77], [-1.58, 4.2, 27.85], [-1.58, 2.15, 26.29], [-12.66, 4.2, 26.29], [-1.5, 4.16, 24.72], [-12.66, 2.2, 24.75], [-12.52, 4.13, 22.98], [-1.64, 2.09, 23.1], [-13.09, 1.91, 21.14], [-1.54, 4.28, 21.7], [-0.01, 0.4, 18.73], [-12.85, 4.33, 20.24], [-10.44, 0.11, 31.2], [-8.24, 6.25, 30.73], [-8.22, 0.1, 29.28], [-10.45, 6.25, 29.43], [-8.23, 6.25, 27.77], [-10.44, 0.11, 27.85], [-10.44, 6.25, 26.29], [-8.23, 0.11, 26.29], [-10.45, 0.18, 24.94], [-8.24, 6.18, 24.72], [-8.24, 0.15, 23.28], [-10.47, 6.51, 23.37], [-8.05, 6.1, 21.92], [-10.58, 8.18, 21.37], [-9.93, 4.61, 18.95], [-8.86, 6.84, 19.68], [-6.01, 0.11, 31.2], [-3.81, 6.25, 30.73], [-3.8, 0.1, 29.28], [-6.02, 6.25, 29.43], [-3.8, 6.25, 27.77], [-6.01, 0.11, 27.85], [-6.01, 6.25, 26.29], [-3.8, 0.11, 26.29], [-6.02, 0.26, 24.82], [-3.77, 6.24, 24.78], [-3.88, 0.22, 23.2], [-5.99, 6.43, 23.46], [-3.75, 6.11, 22.18], [-5.85, 7.99, 21.4], [-5.87, 5.7, 19.64], [-3.77, 7.18, 20.08], [-1.58, 0.11, 31.2], [-12.67, 6.25, 30.73], [-12.65, 0.1, 29.28], [-1.59, 6.25, 29.43], [-12.66, 6.25, 27.77], [-1.58, 0.11, 27.85], [-1.58, 6.25, 26.29], [-12.66, 0.11, 26.29], [-1.61, 0.14, 24.78], [-12.64, 6.23, 24.74], [-12.69, 0.2, 23.25], [-1.51, 6.28, 23.33], [-12.87, 6.54, 21.59], [-1.79, 8.15, 21.56], [-1.55, 6.07, 19.52], [-11.51, 6.64, 19.42]], "relaxed_positions_A": [[-6.64, 6.95, 7.2], [-6.64, 0.78, 7.78], [-4.74, 6.46, 8.1], [-1.89, 6.46, 8.1], [-1.43, 4.54, 8.18], [-1.86, 0.4, 8.18], [-4.78, 0.4, 8.19], [-5.21, 4.54, 8.19], [-6.64, 3.36, 9.14], [-3.32, 4.12, 9.09], [-1.92, 2.77, 9.92], [-1.44, 6.83, 9.99], [-5.21, 6.83, 9.98], [-4.72, 2.76, 9.92], [-5.25, 0.78, 10.23], [-1.39, 0.78, 10.23], [-3.32, 6.16, 10.74], [-6.64, 4.17, 11.02], [-3.32, 0.19, 11.02], [-6.64, 6.43, 11.47], [-4.67, 3.64, 11.89], [-1.98, 3.64, 11.89], [-1.41, 1.68, 12.18], [-1.89, 5.76, 12.18], [-4.75, 5.76, 12.19], [-5.23, 1.68, 12.18], [-6.64, 0.39, 13.02], [-3.32, 1.13, 13.02], [-1.9, 8.05, 13.87], [-1.43, 3.96, 13.87], [-5.2, 3.97, 13.86], [-4.74, 8.05, 13.85], [-5.32, 6.08, 14.17], [-1.33, 6.09, 14.17], [-3.32, 3.3, 14.6], [-6.62, 1.39, 14.97], [-3.31, 5.53, 15.09], [-6.64, 3.58, 15.32], [-4.68, 0.8, 15.76], [-1.96, 0.79, 15.81], [-1.42, 7.01, 16.15], [-1.93, 2.93, 16.13], [-4.72, 2.92, 16.07], [-5.24, 7.02, 16.15], [-6.69, 5.65, 16.9], [-3.36, 6.36, 16.89], [-1.9, 5.23, 17.83], [-1.46, 1.13, 17.85], [-5.17, 1.09, 17.76], [-4.84, 5.25, 17.86], [-5.3, 3.27, 18.02], [-1.33, 3.29, 18.1], [-3.34, 0.87, 18.42], [-3.34, 2.67, 19.27], [-13.28, 6.95, 7.2], [-13.29, 0.78, 7.78], [-11.39, 6.46, 8.1], [-8.54, 6.46, 8.1], [-8.08, 4.54, 8.18], [-8.5, 0.4, 8.18], [-11.43, 0.4, 8.19], [-11.85, 4.54, 8.19], [-13.29, 3.36, 9.14], [-9.96, 4.12, 9.09], [-8.57, 2.77, 9.92], [-8.08, 6.83, 9.99], [-11.85, 6.83, 9.98], [-11.37, 2.76, 9.92], [-11.89, 0.78, 10.23], [-8.03, 0.78, 10.23], [-9.96, 6.16, 10.74], [-13.29, 4.17, 11.02], [-9.97, 0.19, 11.02], [-13.29, 6.43, 11.47], [-11.31, 3.64, 11.89], [-8.62, 3.64, 11.89], [-8.06, 1.68, 12.18], [-8.53, 5.76, 12.18], [-11.4, 5.76, 12.19], [-11.88, 1.68, 12.18], [0.0, 0.39, 13.02], [-9.97, 1.13, 13.02], [-8.55, 8.05, 13.85], [-8.06, 3.96, 13.86], [-11.88, 3.95, 13.86], [-11.39, 8.05, 13.85], [-11.95, 6.07, 14.17], [-8.0, 6.08, 14.16], [-9.97, 3.31, 14.61], [-0.03, 1.4, 14.98], [-9.96, 5.5, 14.99], [-0.02, 3.57, 15.34], [-11.33, 0.77, 15.78], [-8.61, 0.79, 15.78], [-8.08, 6.99, 16.12], [-8.53, 2.89, 16.08], [-11.4, 2.88, 16.04], [-11.87, 6.98, 16.09], [-13.26, 5.67, 16.95], [-9.96, 6.46, 16.91], [-8.53, 5.08, 17.78], [-8.13, 1.09, 17.78], [-11.91, 1.13, 17.77], [-11.3, 5.08, 17.67], [-11.99, 3.2, 17.99], [-7.9, 3.18, 18.01], [-10.03, 0.66, 18.42], [-9.97, 2.73, 18.85], [-10.43, 4.18, 31.37], [-8.22, 2.13, 30.9], [-8.21, 4.18, 29.45], [-10.44, 2.14, 29.6], [-8.22, 2.14, 27.94], [-10.43, 4.19, 28.02], [-10.43, 2.14, 26.47], [-8.21, 4.19, 26.46], [-10.35, 4.18, 24.73], [-8.22, 2.17, 24.89], [-8.4, 3.63, 22.7], [-10.52, 1.9, 23.27], [-8.22, 1.02, 20.99], [-10.57, 5.22, 21.39], [-10.48, 2.7, 20.63], [-6.45, 2.75, 20.48], [-6.0, 4.18, 31.37], [-3.79, 2.13, 30.9], [-3.78, 4.18, 29.45], [-6.01, 2.14, 29.6], [-3.79, 2.14, 27.94], [-6.0, 4.19, 28.02], [-6.0, 2.14, 26.47], [-3.78, 4.19, 26.46], [-6.09, 4.12, 24.75], [-3.78, 2.09, 24.98], [-3.67, 3.88, 23.36], [-6.09, 2.03, 23.07], [-3.47, 1.94, 21.13], [-5.79, 4.45, 21.99], [-6.64, 0.45, 18.7], [-3.75, 4.36, 20.48], [-1.57, 4.18, 31.37], [-12.65, 2.13, 30.9], [-12.64, 4.18, 29.45], [-1.58, 2.14, 29.6], [-12.65, 2.14, 27.94], [-1.57, 4.19, 28.02], [-1.57, 2.14, 26.47], [-12.64, 4.19, 26.46], [-1.52, 4.16, 24.9], [-12.67, 2.18, 24.88], [-12.55, 4.15, 23.12], [-1.6, 2.1, 23.3], [-13.13, 1.9, 21.25], [-1.57, 4.26, 21.73], [-0.02, 0.37, 18.71], [-12.86, 4.33, 20.29], [-10.43, 0.09, 31.37], [-8.22, 6.23, 30.9], [-8.21, 0.09, 29.45], [-10.44, 6.24, 29.6], [-8.22, 6.23, 27.94], [-10.43, 0.09, 28.02], [-10.43, 6.23, 26.47], [-8.21, 0.09, 26.46], [-10.44, 0.12, 25.09], [-8.24, 6.17, 24.83], [-8.21, 0.14, 23.41], [-10.49, 6.47, 23.45], [-8.03, 6.11, 21.98], [-10.65, 8.22, 21.42], [-9.92, 4.6, 19.01], [-9.04, 6.87, 19.83], [-6.0, 0.09, 31.37], [-3.79, 6.23, 30.9], [-3.78, 0.09, 29.45], [-6.01, 6.24, 29.6], [-3.79, 6.23, 27.94], [-6.0, 0.09, 28.02], [-6.0, 6.23, 26.47], [-3.78, 0.09, 26.46], [-5.99, 0.2, 24.98], [-3.76, 6.22, 24.89], [-3.85, 0.21, 23.32], [-5.96, 6.39, 23.53], [-3.71, 6.08, 22.27], [-5.8, 8.1, 21.49], [-5.74, 5.85, 19.63], [-3.68, 7.38, 20.28], [-1.57, 0.09, 31.37], [-12.65, 6.23, 30.9], [-12.64, 0.09, 29.45], [-1.58, 6.24, 29.6], [-12.65, 6.23, 27.94], [-1.57, 0.09, 28.02], [-1.57, 6.23, 26.47], [-12.64, 0.09, 26.46], [-1.6, 0.1, 24.95], [-12.63, 6.22, 24.91], [-12.69, 0.17, 23.38], [-1.48, 6.24, 23.49], [-12.88, 6.51, 21.7], [-1.72, 8.12, 21.72], [-1.57, 6.06, 19.54], [-11.65, 6.6, 19.4]], "largest_force_eV_per_A": 0.03}, "notes_on_the_results": {"warnings": ["The joined cell has rearranged, moving an atom of Li in LiZn by 2.8 Å, and another search could end elsewhere.", "Alone, the slab of Nb₄O₅ has rearranged, moving an atom of O by 1.3 Å. Its bare levels are that slab's, and the work is measured against it.", "Alone, the slab of LiZn has rearranged, moving an atom of Li by 3.3 Å. Its bare levels are that slab's, and the work is measured against it."]}, "run_times": ["structure search with the learned potential PET-MAD and D3 (204 atoms): 487 s on 16 vCPUs (AMD EPYC).", "r²SCAN+rVV10 relaxation of a slab in our DFT code, 5 runs (96 to 204 atoms): 168 to 1,814 s each on 16 vCPUs (Intel Xeon).", "r²SCAN+rVV10 single point of a slab in our DFT code, 2 runs (204 atoms): 267 to 273 s each on 60 vCPUs (Intel Xeon).", "r²SCAN+rVV10 single point of a slab in our DFT code, 3 runs (96 to 108 atoms): 155 to 176 s each on 16 vCPUs (Intel Xeon)."]}